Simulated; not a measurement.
{"formula": "BiInF6", "space_group": "R-3", "property": "effective masses", "method": {"name": "r²SCAN without spin–orbit coupling or phonons, as the bare bands' conductivity masses, averaged over each edge's carriers at 300 K", "program": "The DFT code and BoltzTraP2 26.3.1", "known_error": "Without spin–orbit coupling, masses in compounds of Tl, Pb, Bi, Po or At can be far off, and in our tests on two lead chalcogenides were about four times the measured ones or more."}, "notes": ["A carrier's mass is the harmonic mean over directions.", "The distance to the next band is the least at one k-point, among the states within 0.1 eV of the edge.", "Spin–orbit coupling on its heavy atoms can change the masses markedly.", "Coordinates of k are in the reciprocal axes of the conventional cell.", "The remaining notes are on the crystal's structure and ground state.", "Without spin–orbit coupling, the gap in r²SCAN of a compound of Pb, Bi or Po can be far wider than the real one, as it is in PbTe and Bi₂Te₃.", "With spin–orbit coupling a gap in r²SCAN is usually too narrow, so it needn't be nearer the real one than the gap without."], "values": {"electron_mass_mₑ": 0.73, "electron_masses_by_direction_mₑ": {"in the ab plane": 0.77, "along c": 0.66}, "electron_density_of_states_mass_mₑ": 0.88, "effective_density_of_conduction_states_at_300_K_per_cm3": 2.1e+19, "conduction_bottom_at": "zone-boundary point k = (0, 0, 1.5)", "distance_to_the_next_conduction_band_eV": 1.78, "hole_mass_mₑ": 1.8, "hole_masses_by_direction_mₑ": {"in the ab plane": 2.1, "along c": 1.4}, "hole_density_of_states_mass_mₑ": 4.8, "effective_density_of_valence_states_at_300_K_per_cm3": 2.6e+20, "valence_top_at": "zone-boundary point k = (0, 0.5, 1)", "distance_to_the_next_valence_band_eV": 1.68}, "structure": {"cell": {"a": 5.523, "c": 15.387}, "sites": [["Bi", "3a", 0, 0, 0], ["In", "3b", 0, 0, 0.5], ["F", "18f", 0.0174, 0.3759, 0.2464]], "relaxed_in": "r²SCAN", "starting_structure": "a calculated one from the Alexandria database"}, "ground_state": {"method": "r²SCAN", "program": "dft", "energy_above_hull_meV_per_atom": 52, "magnetic_order": "none"}, "run_times": {"this_property": ["r²SCAN single point with band energies (8 atoms, 4×4×4 k-mesh, bands at 74 k-points): 8 s on 4 vCPUs (AMD EPYC).", "r²SCAN single point with band energies, 4 runs (8 atoms, 4×4×4 k-mesh): from 6 s (bands at 320 k-points) to 7 s (bands at 259 k-points) on 16 vCPUs (AMD EPYC), summing to 26 s.", "BoltzTraP2, band interpolation and Boltzmann transport (8 atoms, 2 bands, 583 irreducible k-points): 7 s on 4 vCPUs (Intel Xeon).", "Together these used 7.9 vCPU-minutes."]}}